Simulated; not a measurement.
{"formula": "La5Ni4", "space_group": "C2/m", "property": "relaxed structure and formation energy", "method": {"name": "r²SCAN", "program": "dft", "known_error": "On alloys and other crystals with few anions or none in our tests, it missed measured formation enthalpies by 0.05 eV per atom and volumes by 1.5% on average. Its competing phases and elements may have used any of our builds. Put on one zero, their energies agreed within 0.13 meV per atom in nine of ten, but about one magnetic run in fifty ended in another state."}, "notes": ["A learned potential took the relaxation's first steps, and DFT finished it. No distortion of lower symmetry was looked for, except any that an order of spins or orbitals brings, so the crystal may be unstable against one.", "The hull is built from a list of measured and predicted phases of these elements, in the same method. Most of those were relaxed by a learned potential and then loosely by DFT, which in a few left the potential's cell as it was.", "In our tests the cohesive energies of 22 transition metals missed by 0.4 eV per atom on average, and a compound carries its elements' errors in proportion.", "The states at the Fermi level are averaged over about 0.1 eV.", "A label such as La1 counts that element's sites, in the structure's order.", "The formation energy is relative to double hcp La and ferromagnetic fcc Ni.", "Our list of phases has no other structure of this formula, so none was compared."], "values": {"formation_energy_eV_per_atom": -0.23, "energy_above_hull_meV_per_atom": 16, "cohesive_energy_eV_per_atom": 4.48, "band_gap_eV": 0.0, "states_at_fermi_level_per_eV_per_atom": 0.95, "unenhanced_sommerfeld_coefficient_mJ_per_K2_per_mol_of_atoms": 2.23, "density_g_per_cm3": 6.95, "volume_Å3_per_atom": 24.66, "magnetic_order": "none", "dimensions_of_bonding": 3, "is_polar": false, "nearest_neighbours_Å": {"Ni–Ni": 2.56, "La–Ni": 2.8}, "neighbours": {"La1": "4 Ni at 2.80 Å and 10 La at 3.73 to 3.85 Å", "La2": "7 Ni (6 at 2.88 to 3.07 and 1 at 3.59 Å) and 10 La at 3.69 to 4.08 Å", "La3": "4 Ni (2 at 2.90 and 2 at 2.93 Å) and 11 La at 3.73 to 4.08 Å [2 more Ni at 3.77 to 3.85 Å]", "Ni1": "2 Ni at 2.56 and 2.66 Å and 7 La (6 at 2.88 to 3.07 and 1 at 3.59 Å)", "Ni2": "1 Ni at 2.56 Å and 6 La (2 at 2.80, 2 at 2.93 and 2 at 2.99 Å)"}, "lowest_mixture_of_other_formulas": [{"formula": "LaNi", "space_group": "Cmcm", "share_of_atoms": 0.722, "formation_energy_eV_per_atom": -0.264, "structure_is_from": "the Materials Project"}, {"formula": "La7Ni3", "space_group": "P6_3mc", "share_of_atoms": 0.278, "formation_energy_eV_per_atom": -0.2, "structure_is_from": "the Materials Project"}], "energy_above_that_mixture_meV_per_atom": 16}, "structure": {"cell": {"a": 11.979, "b": 3.823, "c": 10.289, "beta": 109.61}, "sites": [["La", "2a", 0, 0, 0], ["La", "4i", 0.0995, 0, 0.3966], ["La", "4i", 0.224, 0, 0.817], ["Ni", "4i", 0.3986, 0, 0.394], ["Ni", "4i", 0.4603, 0, 0.1788]], "relaxed_in": "r²SCAN", "before_relaxation": {"source": "a calculated one from the Alexandria database", "space_group": "C2/m", "cell": {"a": 11.848, "b": 3.879, "c": 10.326, "beta": 109.61}, "sites": [["La", "2a", 0, 0, 0], ["La", "4i", 0.1008, 0, 0.3958], ["La", "4i", 0.2256, 0, 0.8183], ["Ni", "4i", 0.3969, 0, 0.3944], ["Ni", "4i", 0.4611, 0, 0.1793]]}}, "notes_on_the_results": {"notes": ["The relaxed crystal is itself among the listed phases, one from Alexandria.", "No lower state came from starting with parallel or opposed spins. The first, coarse run had moments, which died in the relaxation."]}, "run_times": {"relaxation_and_ground_state": ["The learned potential PET-OMat, first guess at the structure, which DFT may not use (9 atoms): 10 s on 4 vCPUs (AMD EPYC).", "r²SCAN single point, 4 runs (9 atoms): from 16 s (162 k-points, light settings) to 28 s (48 k-points, spin-polarised) on 4 vCPUs (AMD EPYC), summing to 79 s.", "r²SCAN single point, 18 runs: from 11 s (9 atoms, 162 k-points, spin-polarised, light settings) to 37 s (18 atoms, 96 k-points, spin-polarised, light settings) on 16 vCPUs (AMD EPYC), summing to 5.2 min.", "r²SCAN relaxation, 2 runs (9 atoms, 180 k-points, spin-polarised): 42 s (7 steps) and 50 s (6 steps) on 16 vCPUs (AMD EPYC).", "r²SCAN single point with band energies (9 atoms, 200 k-points, bands at 277 k-points): 23 s on 16 vCPUs (AMD EPYC).", "Together these used 2.0 vCPU-hours."]}}